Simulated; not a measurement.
{"what": "The passage of one Cs atom through monolayer h-BN with no defect.", "series": ["Metals through monolayer h-BN with no defect (the metal changes)", "Cs through openings in monolayer h-BN (the opening changes)", "Cs through sheets with no defect (the sheet changes)"], "method": "Plane-wave PAW DFT in our DFT code, with a smooth cutoff about 510 eV, Gaussian smearing of 0.01 eV, a dipole correction and a search for lower electronic states at each minimum and top. Structures, and every value that names no other method, are from r²SCAN+rVV10 on Γ alone, at its own lattice constant. The values of HSE06+rVV10, rev-vdW-DF2, RPBE are single points at those structures, and not their own minima or saddles. HSE06's rVV10 has our DFT code's own fitted damping. RPBE has no dispersion. The periodic cell is neutral, with one guest, and the sheet free-standing, with no substrate, metal film or field. Energies are static, with no zero-point or thermal terms, and with collinear spin and no spin–orbit coupling.", "search": "The learned potential PET-MAD-S 1.6 proposed the structures: it dropped the atom on up to ten spots of each face (or of one, where they're alike) and put it at 16 random places in the sheet, all within 2.3 Å of the cell's middle, and relaxed 7 ways through, of which 2 had their minima relaxed in DFT. The minima and tops given here were then relaxed in r²SCAN+rVV10, with every atom free and the cell fixed, the tops by a climbing elastic band. The atom was also dropped on any of the usual sites that those lacked in r²SCAN+rVV10 itself. The path is the lowest over all those hops, which may be joined through copies by symmetry. Hops that looked far lower than the highest weren't climbed. No path was tried on which the atom stays behind in place of one of the sheet's, so a lower route may exist.", "lab_check": "The barriers are unchecked, as we found no measured one for a metal's passage through a known opening. Against related measurements, mostly on supported sheets or bulk crystals, r²SCAN+rVV10 missed two of our marks. Taking a top under the free atom's energy plus 0.3 eV as passable, it gave 4 of 5 reported outcomes (3 of them inferred with DFT's help), but not the only one that was blocked, Au at bilayer silica. For K on graphene it gave a binding 46% (0.46 eV) stronger, and a height just over 7% lower, than those on graphite, against marks of 25% and 7%. It met our marks on 6 bond lengths in graphene's holes (1.2% off on average; 4 are EXAFS fits of N-doped carbon powders) and on adatoms' sites and magnetism (5 of 6 right, but not Co's site).", "known_errors": "The search can miss a lower path or minimum. A second one, with other random starts and twice the effort, moved 5 of 58 random cases' barriers by over 0.1 eV: one down by 0.4 eV (53%), and four up by 8 to 14%. Another learned potential led DFT to a barrier over 0.1 eV lower in 2 of 27 (by 4 to 5%), and to such a deeper minimum in 1 of 28 (by 7% of its binding). Cells about twice as large moved 10 barriers by 0.05 eV on average (1.5% of their mean, but 45% of the smallest), and their binding energies by up to 7%, though the cases that depend most on the k-mesh weren't among them. In 4 cases VASP, on the same structures, differed by up to 0.02 eV in the barrier (at most 8%) and up to 0.13 eV in the binding energy (29% of that one).", "definitions": "A minimum counts if the guest has pulled none of the sheet's atoms from its place, or else only where no other was found. A landing is the lowest such one that an atom dropped from that side relaxed into, which can lie within the sheet, or at which the proposed paths stopped at over 0.5 Å from the middle on that side, if the way from there has the same top. A barrier is the path's top over that landing, so it leaves out the energy to get away again afterwards. The binding energy is the free atom's and the empty sheet's, less that of the deepest minimum that counts, which needn't lie on the path. A height is over the sheet's middle plane, as that lies about the atom. The solid metal is bcc Cs.", "empty_sheet": {"cell": "B36N36", "unstrained_lattice_constant_A": 2.499, "faces_are_alike": true, "widest_straight_channel_radius_to_the_nuclei_A": 1.44, "buckling_A": 0.01, "cell_moment_muB": {"r²SCAN+rVV10": 0.0, "HSE06+rVV10": 0.0, "rev-vdW-DF2": 0.0, "RPBE": 0.0}, "highest_filled_and_lowest_empty_level_from_the_upper_vacuum_eV": {"r²SCAN+rVV10": [-6.04, -0.84], "HSE06+rVV10": [-6.58, -1.03]}}, "free_atom_moment_muB": {"r²SCAN+rVV10": 1.0, "HSE06+rVV10": 1.0, "rev-vdW-DF2": 1.0, "RPBE": 1.0}, "energies": {"barrier_from_above_eV": {"r²SCAN+rVV10": 13.61, "HSE06+rVV10": 13.96, "rev-vdW-DF2": 13.16, "RPBE": 12.72}, "binding_energy_eV": {"r²SCAN+rVV10": 0.28, "HSE06+rVV10": 0.28, "rev-vdW-DF2": 0.3, "RPBE": -0.1}, "top_over_the_free_atom_eV": {"r²SCAN+rVV10": 13.33, "HSE06+rVV10": 13.68, "rev-vdW-DF2": 12.86, "RPBE": 12.82}, "deepest_minimum_over_the_solid_metal_eV": {"r²SCAN+rVV10": 0.5}, "top_over_the_solid_metal_eV": {"r²SCAN+rVV10": 14.11}}, "agreement": {"barrier_from_above": "The 4 functionals span 1.24 eV (9% of r²SCAN+rVV10's value), and agree on the sign.", "binding_energy": "The 4 functionals span 0.40 eV (143% of r²SCAN+rVV10's value), and differ in sign.", "top_over_the_free_atom": "The 4 functionals span 0.86 eV (6% of r²SCAN+rVV10's value), and agree on the sign."}, "rates": {"about": "log₁₀ of the passages a second of an atom at the upper landing, by Arrhenius's law with an assumed, and not calculated, attempt frequency of 10¹³ per second. It leaves out getting away on the far side, and the atom's leaving by easier ways.", "at_100_C": {"r²SCAN+rVV10": -170.8, "HSE06+rVV10": -175.5, "rev-vdW-DF2": -164.7, "RPBE": -158.8, "spread_in_decades": 16.7}, "at_400_C": {"r²SCAN+rVV10": -88.9, "HSE06+rVV10": -91.5, "rev-vdW-DF2": -85.5, "RPBE": -82.2, "spread_in_decades": 9.3}}, "landing_from_above": {"height_A": 3.41, "nearest_neighbours_A": {"N": [3.69, 3.69, 3.69], "B": [3.71, 3.71, 3.72]}, "guest_hirshfeld_moment_muB": 0.73, "guest_bader_charge_e": 0.19, "largest_move_of_a_sheet_atom_A": 0.02, "cell_moment_muB": {"r²SCAN+rVV10": 1.0, "HSE06+rVV10": 1.0, "rev-vdW-DF2": 1.0, "RPBE": 1.0}, "highest_filled_and_lowest_empty_level_from_the_upper_vacuum_eV": {"r²SCAN+rVV10": [-2.33, -1.59], "HSE06+rVV10": [-2.35, -1.77]}}, "top_of_the_path": {"height_A": -0.11, "nearest_neighbours_A": {"B": [2.43, 2.61, 2.69, 2.84, 3.22], "N": [2.49, 2.79, 2.8, 2.82, 2.9, 3.09, 3.09]}, "guest_hirshfeld_moment_muB": 0.12, "guest_bader_charge_e": 0.77, "sheet_bonds_opened": ["B–N from 1.44 to 4.74 Å", "B–N from 1.44 to 4.46 Å"], "largest_move_of_a_sheet_atom_A": 2.79, "cell_moment_muB": {"r²SCAN+rVV10": 1.0, "HSE06+rVV10": 1.0, "rev-vdW-DF2": 1.0, "RPBE": 1.0}, "highest_filled_and_lowest_empty_level_from_the_upper_vacuum_eV": {"r²SCAN+rVV10": [-4.28, -2.41], "HSE06+rVV10": [-4.72, -2.21]}, "energy_of_bending_the_sheet_alone_eV": 14.2}, "path": {"about": "From above to below, in r²SCAN+rVV10. Energies count from the landing from above, and the images' include the smearing's entropy.", "steps": [{"minimum_eV": 0.0, "height_A": 3.41, "nearest_neighbours_A": {"N": [3.69, 3.69, 3.69], "B": [3.71, 3.71, 3.72]}}, {"hop": "climbed", "top_eV": 13.61, "images_height_A": [3.41, 3.37, 2.85, 2.37, -0.11, -2.87, -2.72, -3.38, -3.41], "images_eV": [0.0, 0.19, 5.08, 9.22, 13.61, 8.2, 2.19, 0.03, 0.0], "images_cell_moment_muB": [1.0, 1.0, 1.0, 1.0, 1.0, 1.0, 1.0, 1.0, 1.0]}, {"minimum_eV": 0.0, "height_A": -3.41, "nearest_neighbours_A": {"N": [3.69, 3.69, 3.69], "B": [3.71, 3.71, 3.72]}}]}, "structures": {"about": "Cartesian positions in Å, from r²SCAN+rVV10, of the guest and of 24 of the sheet's atoms about its way.", "cell": [[14.996, 0.0, 0.0], [-7.498, 12.987, 0.0], [0.0, 0.0, 14.0]], "empty": ["B 0.00 1.44 0.00", "N 1.25 0.72 0.00", "B -1.25 3.61 0.00", "N 0.00 2.89 0.00", "B 2.50 -2.89 0.00", "B 1.25 -0.72 0.00", "N 2.50 -1.44 0.00", "B 2.50 1.44 0.00", "N 3.75 0.72 0.00", "B 1.25 3.61 0.00", "N 2.50 2.89 0.00", "B 3.75 -0.72 0.00", "N -3.75 0.72 0.00", "B -2.50 -2.89 0.00", "N -1.25 -3.61 0.00", "B -3.75 -0.72 0.00", "N -2.50 -1.44 0.00", "B -2.50 1.44 0.00", "N -1.25 0.72 0.00", "N -2.50 2.89 0.00", "B 0.00 -2.89 0.00", "N 1.25 -3.61 0.00", "B -1.25 -0.72 0.00", "N 0.00 -1.44 0.00"], "landing_from_above": ["Cs 0.00 0.00 3.40", "B 0.00 1.45 -0.02", "N 1.25 0.72 0.00", "B -1.25 3.61 -0.01", "N 0.00 2.89 -0.02", "B 2.50 -2.89 -0.01", "B 1.25 -0.72 -0.02", "N 2.50 -1.44 -0.01", "B 2.50 1.45 0.00", "N 3.75 0.72 0.00", "B 1.25 3.61 -0.01", "N 2.50 2.89 0.00", "B 3.75 -0.72 -0.01", "N -3.75 0.72 0.00", "B -2.50 -2.89 -0.01", "N -1.25 -3.61 0.00", "B -3.75 -0.72 -0.01", "N -2.50 -1.44 -0.02", "B -2.50 1.45 0.00", "N -1.25 0.72 0.00", "N -2.50 2.89 0.00", "B 0.00 -2.89 0.00", "N 1.25 -3.61 0.00", "B -1.25 -0.72 -0.02", "N 0.00 -1.44 0.00"], "top_of_the_path": ["Cs -0.91 0.19 0.23", "B 0.27 1.68 -1.29", "N 1.40 0.75 -1.23", "B -1.21 3.49 0.16", "N 0.04 2.85 -0.42", "B 2.57 -2.90 -0.48", "B 1.35 -0.83 -1.16", "N 2.61 -1.47 -0.80", "B 2.60 1.45 -0.81", "N 3.84 0.72 -0.66", "B 1.30 3.59 -0.32", "N 2.56 2.89 -0.53", "B 3.83 -0.74 -0.66", "N -3.91 0.72 0.75", "B -2.49 -2.88 0.68", "N -1.21 -3.44 0.21", "B -3.95 -0.73 0.80", "N -2.80 -1.53 1.42", "B -2.84 1.50 1.41", "N -2.32 0.76 2.57", "N -2.46 2.81 0.72", "B 0.08 -2.81 -0.43", "N 1.31 -3.60 -0.27", "B -2.46 -0.51 2.31", "N 0.16 -1.59 -1.13"]}, "run_times": ["relaxation with r²SCAN+rVV10 in our DFT code (2 atoms): 4 s on 8 vCPUs (AMD EPYC).", "starting structures, relaxed by the learned potential PET-MAD-S 1.6 (72 atoms): 69 s on 4 vCPUs (AMD EPYC).", "r²SCAN+rVV10 relaxations in our DFT code, with searches for lower electronic states, 11 runs (72 to 73 atoms): 25 to 157 s each on 16 vCPUs (AMD EPYC).", "a search for resting places and paths, by the learned potential PET-MAD-S 1.6 (73 atoms): 1,562 s on 8 vCPUs (AMD EPYC).", "r²SCAN+rVV10 climbing elastic band in our DFT code, with a search for lower electronic states at its top, 2 runs (73 atoms): 788 to 1,054 s each on 16 vCPUs (AMD EPYC).", "single points in our DFT code, with searches for lower electronic states, by r²SCAN+rVV10, rev-vdW-DF2, RPBE, 4 runs (1 to 73 atoms): 53 to 164 s each on 16 vCPUs (AMD EPYC).", "HSE06+rVV10 single point in our DFT code, started from r²SCAN+rVV10's, with searches for lower electronic states, 4 runs (1 to 73 atoms): 12 to 20 s each on one H200.", "single points in our DFT code, with searches for lower electronic states, by r²SCAN+rVV10 (72 atoms): 108 s on 16 vCPUs (Intel Xeon).", "r²SCAN+rVV10 relaxation of the solid metal in our DFT code (1 atoms): 27 s on 8 vCPUs (AMD EPYC)."]}